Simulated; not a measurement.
{"formula": "RbHgF5", "space_group": "C2/m", "property": "effective masses", "method": {"name": "r²SCAN without spin–orbit coupling or phonons, as the bare bands' conductivity masses, averaged over each edge's carriers at 300 K", "program": "The DFT code and BoltzTraP2 26.3.1", "known_error": "Our tests don't cover masses that fail their checks, or that are from a gap under 0.1 eV."}, "notes": ["Carrier masses, by BoltzTraP2 on the DFT code's bands in r²SCAN without spin–orbit coupling, whose gap is 0.07 eV. They are averaged over the carriers in all of a band edge's valleys at 300 K, with one relaxation time. Below, k is in the reciprocal axes of the conventional cell. The figures in these notes are only a guide, and aren't given as values.", "Values are capped at 50 mₑ. A heavier mass is only rough, and the interpolation's noise can make it far too light.", "The remaining notes are on the crystal's structure and ground state.", "The ground state's two gaps alone don't show whether spin–orbit coupling has inverted the bands."], "caution": "Some of these results are doubtful; see the notes after them.", "structure": {"cell": {"a": 10.853, "b": 8.692, "c": 7.658, "beta": 135.24}, "sites": [["Rb", "4i", 0.2035, 0, 0.4053], ["Hg", "4e", 0.25, 0.25, 0], ["F", "4i", 0.159, 0, 0.9986], ["F", "8j", 0.0057, 0.2895, 0.7033], ["F", "8j", 0.2119, 0.308, 0.2024]], "relaxed_in": "r²SCAN", "starting_structure": "a calculated one from the Alexandria database"}, "values": {"electron_mass_mₑ": null, "hole_mass_mₑ": null}, "ground_state": {"method": "r²SCAN", "program": "dft", "energy_above_hull_meV_per_atom": 1, "magnetic_order": "none"}, "notes_on_the_results": {"notes": ["Electrons, whose edge lies at the zone-boundary point k = (0, 1, 0): 3.21 mₑ at 16° from a, 3.78 at 16° from the normal to the ab plane and 26.1 along b, with a harmonic mean of 4.88. Their density-of-states mass, with all bands and valleys, is 5.20 mₑ. At the edge's own wavevector, the next band lies 0.36 eV higher. Among the states within 0.1 eV of the edge, that vertical distance falls to about 0.17 eV.", "Holes, whose edge lies at Γ: 0.93 mₑ along b, 17.3 at 3° from a and 59 at 3° from the normal to the ab plane, with a harmonic mean of 2.60. Their density-of-states mass, with all bands and valleys, is 5.85 mₑ. At the edge's own wavevector, the next band lies 0.72 eV lower. Among the states within 0.1 eV of the edge, that vertical distance falls to about 0.46 eV.", "With a gap under 0.1 eV the masses are unsure, since a slight error in the levels could close it, or change a light mass greatly.", "The remaining notes are on the crystal's structure and ground state.", "In r²SCAN, a gap as narrow as this crystal's is often half the real one, or less."]}, "run_times": {"this_property": ["r²SCAN single point with band energies, 5 runs (14 atoms, 180 k-points): from 9 s (bands at 60 k-points) to 29 s (bands at 296 k-points) on 16 vCPUs, summing to 96 s.", "BoltzTraP2, band interpolation and Boltzmann transport (14 atoms, 4 bands, 574 irreducible k-points): 5 s on 4 vCPUs (AMD EPYC).", "Together these used 26 vCPU-minutes."]}}